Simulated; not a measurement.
{"material": "amorphous SiO₂/largely crystalline HfO₂ with an oxide layer of 75% Li and 25% Pr", "family": "dipole layers between amorphous silica and largely crystalline hafnia", "design": {"dopant": "Pr", "codopant": "Li", "share": 75}, "added_cations_1e14_per_cm2": {"Li": 5.44, "Pr": 1.81}, "method": "Learned potentials made this structure. NEP89 quenched the two films, and PET-MAD relaxed them, and then, with every mass set to 25 u, melted the middle of the stack at 5000 K, held it at 3200 K for 4.5 ps, cooled it to 1400 K in 9 ps and then to 100 K, and relaxed it. r²SCAN in our DFT code at 500 eV (PAW, Γ point, dipole correction) then relaxed it for up to 12 steps, towards 0.12 eV/Å. Atoms tagged 0 stayed where the potentials put them, and those tagged 2 moved as one body. The undoped stacks' and crystalline oxides' values were calculated beforehand in our DFT code, with the same PAW files. A threshold shift is the vacuum step of a blank, which is the same stack with a layer of HfO₂, less this stack's. The learned potential is poor for open 4f shells, so it melted La in place of Pr, and only the DFT relaxation tells the two apart. There Pr is trivalent, with its 4f electrons held in the core, so their levels are left out of the gap.", "check_against_measurements": "This method missed its check: for six elements, differences between mean shifts were 0.32 V off, where 0.25 was allowed and predicting no change gives 0.44. That supports a large change's direction, and not its size. The other quantities are unchecked. No measured shift was compared for Li. No measured shift was compared for Pr.", "limits": "There is no silicon channel, gate metal or fixed charge, and the layer was put at the interface by hand. The potentials have no explicit long-range electrostatics. PET-MAD's energies favour large dipoles more than r²SCAN's do, so it probably exaggerates differences between layers. The slab's free faces can set its gap. The melt's height is fixed by an assumed volume for each oxide, which the added thickness mostly repeats.", "note": "This is one small glass. Its step scatters from glass to glass by 0.6 to 1.2 V, depending on the layer, so only the mean of many is a prediction. A state's shares are as our DFT code divides it among the atoms, and another division would give other shares.", "caution": "Some of these results are doubtful; see the notes after them.", "zero_of_the_shifts": "The blank only adds HfO₂ to HfO₂, which should shift nothing, yet its vacuum step lies 0.26 ± 0.05 V from that of the stack with no layer, for an unknown cause. So the zero of these shifts is unsure by about that much, and those from the blank were mostly more negative than the measured ones.", "threshold_shift_of_all_cells_V": {"mean": -0.906, "standard_error": 0.068, "cells": 128, "mean_from_the_stack_with_no_layer": -0.641}, "r2SCAN": {"vacuum_step_hafnia_less_silica_eV": -1.07, "slab_gap_eV": 4.369, "highest_filled_state_shares": {"Si": 0.01, "O": 0.94, "Hf": 0.05, "Pr": 0.0, "Li": 0.0}, "lowest_empty_state_shares": {"Si": 0.0, "O": 0.4, "Hf": 0.6, "Pr": 0.0, "Li": 0.0}, "threshold_shift_V": -0.53, "largest_force_left_eV_per_angstrom": 0.074, "dopants": {"Li": {"effective_coordination_number": 2.76, "oxygen_bond_angstrom": 1.955, "share_of_its_oxygens_on_Si": 0.79, "share_of_its_oxygens_on_Hf": 0.64}, "Pr": {"effective_coordination_number": 6.01, "oxygen_bond_angstrom": 2.434, "share_of_its_oxygens_on_Si": 0.54, "share_of_its_oxygens_on_Hf": 0.69}}, "Si_O_Si_bridges": 41, "oxygens_on_one_Si": 14, "O_O_bonds": 0}, "structure_from_the_learned_potentials": {"cell_angstrom": [10.5, 10.5, 28.0], "elements": "Si Si Si Si O Si O O O O O O O O Si O Si O O O O Si Si O Si O Si Si O Si O Si O O Si O O Si Si O Si O O O Si O Si O O O O O O O O Si O O O Si O O O O O O Si O O O Si O O O O Hf Hf Hf O O Hf O Hf O Hf O O Hf O O Hf Hf O O Hf Hf O O Hf Hf O O O O Hf O O Hf O Hf O O Hf O O O O O O O Hf O O O O Hf Hf O O O O O Hf Hf O O O O O O O O Hf Hf Pr Li Li Li O O Li O O O Pr Li O Li", "tags": "10110101010010101001100110010000001010010001110011011111001011010101111012222222211112211112212111111122111221212121221211121121221112221212222211111111111111", "positions_angstrom": [[2.685, 1.261, 15.478], [0.029, 0.477, 6.31], [3.294, 4.262, 12.135], [1.765, 0.622, 9.931], [0.359, 4.674, 5.671], [7.134, 2.774, 11.014], [9.82, 3.483, 7.693], [7.42, 8.88, 15.119], [0.684, 6.24, 7.881], [7.286, 1.228, 11.5], [0.181, 1.954, 5.659], [3.672, 9.9, 7.962], [10.486, 7.216, 10.186], [10.15, 7.222, 5.682], [4.785, 3.884, 9.57], [7.643, 7.976, 5.76], [10.42, 5.882, 9.276], [6.54, 6.491, 7.558], [8.519, 3.264, 5.39], [5.747, 10.266, 9.893], [9.008, 6.514, 14.411], [5.299, 6.483, 8.57], [2.772, 0.63, 7.361], [1.798, 3.73, 12.321], [7.143, 10.229, 10.801], [7.267, 3.893, 7.612], [9.726, 9.904, 8.831], [10.232, 6.608, 15.392], [4.418, 3.445, 8.062], [9.18, 8.419, 6.187], [9.658, 9.838, 5.511], [4.358, 3.107, 6.491], [4.987, 6.878, 5.479], [2.139, 1.494, 8.589], [0.588, 3.345, 11.286], [1.559, 10.446, 6.519], [3.136, 10.244, 10.388], [0.732, 6.16, 6.251], [6.57, 6.749, 5.97], [4.879, 7.936, 9.328], [3.713, 6.039, 6.142], [9.44, 8.628, 7.806], [3.912, 6.239, 7.746], [3.05, 2.448, 16.567], [4.373, 9.533, 9.415], [1.112, 5.842, 14.794], [8.556, 4.02, 8.567], [9.779, 0.637, 7.755], [2.363, 0.084, 16.631], [8.711, 6.423, 11.89], [2.232, 6.563, 5.749], [8.272, 3.163, 9.897], [5.644, 5.319, 9.637], [7.036, 9.118, 11.947], [5.706, 2.748, 10.204], [10.089, 7.277, 11.782], [7.074, 5.351, 5.319], [8.817, 5.601, 8.89], [9.847, 3.18, 12.259], [9.993, 3.36, 6.082], [0.439, 4.519, 10.103], [1.136, 1.789, 10.878], [3.708, 4.437, 5.794], [0.63, 9.978, 9.648], [3.584, 1.677, 6.402], [7.06, 3.959, 12.111], [7.146, 3.866, 5.988], [3.516, 4.249, 10.506], [3.3, 5.696, 12.934], [8.449, 10.03, 9.826], [2.083, 6.573, 13.607], [5.812, 2.971, 5.758], [7.738, 2.537, 18.65], [0.783, 6.488, 22.628], [7.786, 6.488, 22.62], [4.286, 10.369, 21.15], [6.035, 2.534, 22.251], [7.786, 10.371, 21.152], [6.036, 4.004, 20.858], [9.538, 6.532, 20.665], [9.535, 2.533, 22.257], [6.049, 0.197, 16.829], [2.371, 6.504, 18.541], [9.315, 2.699, 16.725], [7.772, 7.865, 13.407], [6.037, 6.532, 20.665], [9.536, 4.004, 20.866], [4.368, 4.192, 17.198], [5.725, 8.165, 17.422], [0.57, 7.776, 18.628], [7.552, 9.376, 17.067], [7.786, 5.119, 21.147], [7.782, 3.681, 22.678], [0.755, 5.284, 19.073], [0.786, 5.121, 21.153], [5.879, 4.636, 13.88], [0.851, 2.411, 18.309], [8.101, 7.741, 18.195], [7.626, 3.82, 16.974], [0.866, 9.265, 17.366], [4.217, 2.757, 18.79], [4.323, 5.73, 18.923], [2.532, 1.284, 20.668], [2.534, 9.257, 20.867], [9.494, 1.443, 18.415], [0.926, 0.003, 19.004], [0.135, 8.135, 15.768], [0.784, 10.371, 21.153], [6.037, 1.281, 20.667], [6.262, 6.654, 18.545], [2.532, 6.535, 20.669], [7.375, 3.939, 14.958], [4.286, 5.12, 21.149], [2.613, 7.969, 14.188], [4.287, 6.486, 22.623], [1.36, 1.702, 14.705], [9.535, 9.256, 20.861], [4.286, 3.679, 22.676], [4.25, 0.165, 19.015], [6.036, 9.253, 20.861], [5.961, 1.383, 18.533], [6.152, 5.315, 17.125], [2.542, 5.101, 17.164], [0.785, 1.238, 22.628], [7.894, 5.26, 18.967], [9.582, 6.41, 18.613], [2.535, 2.533, 22.253], [5.927, 2.74, 16.902], [7.784, 8.93, 22.678], [0.782, 8.931, 22.679], [9.52, 10.303, 17.124], [9.824, 5.665, 16.693], [2.658, 1.439, 18.569], [2.534, 7.783, 22.254], [4.286, 8.928, 22.677], [0.786, 3.681, 22.681], [4.463, 3.377, 12.802], [7.786, 1.238, 22.627], [7.658, 0.031, 18.96], [4.285, 1.237, 22.622], [2.536, 4.006, 20.864], [9.535, 1.284, 20.671], [6.036, 7.782, 22.251], [9.534, 7.782, 22.251], [4.245, 8.856, 15.809], [0.664, 8.854, 13.933], [0.055, 1.907, 13.402], [5.628, 1.467, 15.543], [3.98, 0.741, 14.658], [9.755, 8.614, 12.639], [4.179, 1.529, 12.937], [2.696, 8.078, 17.331], [0.978, 6.717, 12.432], [4.494, 4.54, 15.258], [0.875, 3.682, 16.3], [8.789, 4.617, 12.953], [6.283, 6.524, 13.483], [7.297, 5.637, 11.024]]}, "structure_after_r2SCAN": {"cell_angstrom": [10.5, 10.5, 28.0], "elements": "Si Si Si Si O Si O O O O O O O O Si O Si O O O O Si Si O Si O Si Si O Si O Si O O Si O O Si Si O Si O O O Si O Si O O O O O O O O Si O O O Si O O O O O O Si O O O Si O O O O Hf Hf Hf O O Hf O Hf O Hf O O Hf O O Hf Hf O O Hf Hf O O Hf Hf O O O O Hf O O Hf O Hf O O Hf O O O O O O O Hf O O O O Hf Hf O O O O O Hf Hf O O O O O O O O Hf Hf Pr Li Li Li O O Li O O O Pr Li O Li", "tags": "10110101010010101001100110010000001010010001110011011111001011010101111012222222211112211112212111111122111221212121221211121121221112221212222211111111111111", "positions_angstrom": [[2.82, 1.049, 15.289], [0.029, 0.477, 6.31], [3.359, 4.158, 12.082], [1.773, 0.616, 9.929], [0.359, 4.674, 5.671], [7.172, 2.709, 10.946], [9.82, 3.483, 7.693], [7.58, 8.694, 14.988], [0.684, 6.24, 7.881], [7.295, 1.178, 11.477], [0.181, 1.954, 5.659], [3.672, 9.9, 7.962], [10.59, 7.212, 10.137], [10.15, 7.222, 5.682], [4.825, 3.862, 9.549], [7.643, 7.976, 5.76], [10.436, 5.859, 9.273], [6.54, 6.491, 7.558], [8.519, 3.264, 5.39], [5.748, 10.24, 9.889], [9.139, 6.307, 14.239], [5.299, 6.483, 8.57], [2.772, 0.63, 7.361], [1.836, 3.73, 12.308], [7.147, 10.179, 10.784], [7.267, 3.893, 7.612], [9.726, 9.904, 8.831], [10.368, 6.358, 15.218], [4.418, 3.445, 8.062], [9.18, 8.419, 6.187], [9.658, 9.838, 5.511], [4.358, 3.107, 6.491], [4.987, 6.878, 5.479], [2.139, 1.494, 8.589], [0.617, 3.326, 11.298], [1.559, 10.446, 6.519], [3.144, 10.236, 10.385], [0.732, 6.16, 6.251], [6.57, 6.749, 5.97], [4.872, 7.927, 9.328], [3.713, 6.039, 6.142], [9.44, 8.628, 7.806], [3.912, 6.239, 7.746], [3.195, 2.207, 16.4], [4.369, 9.519, 9.412], [1.274, 5.637, 14.637], [8.556, 4.02, 8.567], [9.779, 0.637, 7.755], [2.494, -0.161, 16.402], [8.836, 6.35, 11.77], [2.232, 6.563, 5.749], [8.327, 3.09, 9.853], [5.654, 5.311, 9.631], [7.061, 9.046, 11.906], [5.761, 2.704, 10.119], [10.205, 7.228, 11.727], [7.074, 5.351, 5.319], [8.817, 5.601, 8.89], [9.887, 3.123, 12.274], [9.993, 3.36, 6.082], [0.445, 4.496, 10.106], [1.166, 1.77, 10.892], [3.708, 4.437, 5.794], [0.632, 9.983, 9.64], [3.584, 1.677, 6.402], [7.112, 3.908, 12.013], [7.146, 3.866, 5.988], [3.532, 4.165, 10.455], [3.449, 5.613, 12.826], [8.449, 10.01, 9.81], [2.241, 6.471, 13.526], [5.812, 2.971, 5.758], [7.909, 2.247, 18.449], [0.958, 6.18, 22.426], [7.962, 6.179, 22.418], [4.461, 10.061, 20.948], [6.21, 2.225, 22.048], [7.961, 10.062, 20.95], [6.211, 3.696, 20.656], [9.713, 6.224, 20.463], [9.71, 2.225, 22.055], [6.192, -0.055, 16.637], [2.537, 6.243, 18.357], [9.484, 2.449, 16.522], [7.875, 7.734, 13.288], [6.212, 6.223, 20.463], [9.712, 3.696, 20.664], [4.534, 3.94, 17.033], [5.913, 7.917, 17.269], [0.719, 7.487, 18.438], [7.708, 9.109, 16.942], [7.961, 4.81, 20.945], [7.957, 3.373, 22.476], [0.926, 4.992, 18.873], [0.961, 4.812, 20.951], [5.987, 4.486, 13.768], [1.022, 2.145, 18.121], [8.285, 7.442, 17.997], [7.795, 3.56, 16.795], [1.036, 8.984, 17.199], [4.39, 2.475, 18.617], [4.501, 5.446, 18.724], [2.708, 0.976, 20.466], [2.71, 8.949, 20.664], [9.676, 1.183, 18.203], [1.106, -0.275, 18.814], [0.259, 7.878, 15.618], [0.959, 10.063, 20.951], [6.213, 0.973, 20.465], [6.441, 6.378, 18.348], [2.707, 6.227, 20.467], [7.506, 3.756, 14.781], [4.461, 4.811, 20.947], [2.788, 7.838, 14.147], [4.462, 6.178, 22.421], [1.499, 1.54, 14.532], [9.71, 8.947, 20.659], [4.462, 3.37, 22.474], [4.404, -0.127, 18.796], [6.212, 8.945, 20.659], [6.118, 1.122, 18.336], [6.324, 5.064, 16.919], [2.704, 4.856, 16.988], [0.96, 0.93, 22.426], [8.063, 4.958, 18.761], [9.757, 6.105, 18.418], [2.711, 2.224, 22.051], [6.09, 2.491, 16.714], [7.959, 8.621, 22.476], [0.958, 8.622, 22.476], [9.691, 10.041, 16.957], [9.981, 5.372, 16.488], [2.823, 1.17, 18.382], [2.71, 7.475, 22.052], [4.461, 8.62, 22.475], [0.961, 3.373, 22.478], [4.52, 3.228, 12.689], [7.961, 0.93, 22.425], [7.806, -0.257, 18.772], [4.46, 0.928, 22.42], [2.711, 3.697, 20.662], [9.71, 0.976, 20.469], [6.211, 7.473, 22.048], [9.71, 7.474, 22.049], [4.397, 8.754, 15.732], [0.79, 8.685, 13.837], [0.055, 1.707, 13.312], [5.798, 1.238, 15.353], [4.121, 0.543, 14.475], [9.825, 8.556, 12.573], [4.288, 1.369, 12.762], [2.866, 7.857, 17.208], [1.119, 6.742, 12.382], [4.585, 4.309, 15.109], [1.054, 3.442, 16.121], [8.848, 4.567, 12.95], [6.41, 6.371, 13.352], [7.334, 5.613, 11.004]]}, "notes_on_the_results": {"known_limit": "Where our DFT code holds a lanthanide's 4f shell in the core, it uses pslibrary's PAW files with an added f projector. That projector was set by agreement with VASP, so a repeat in VASP isn't wholly independent. "}, "run_times": ["melt and quench of 2 cells with the learned potential PET-MAD, 64 runs (158 atoms): 2,025 to 6,160 s each on 4 vCPUs (AMD EPYC, Intel Xeon).", "r²SCAN relaxation in our DFT code, 128 runs (158 atoms): 114 to 981 s each on 16 vCPUs (AMD EPYC, Intel Xeon).", "HSE06 single point in our DFT code, 4 runs (158 atoms): 711 to 928 s each on 16 vCPUs (Intel Xeon)."]}